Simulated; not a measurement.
{"material": "amorphous SiO₂/largely crystalline HfO₂ with an oxide layer of Sc, at 3.6×10¹⁴ cations/cm²", "family": "thinner and thicker dipole layers between amorphous silica and largely crystalline hafnia", "design": {"dopant": "Sc", "codopant": null, "share": 50, "cations": 4}, "added_cations_1e14_per_cm2": {"Sc": 3.63}, "method": "Learned potentials made this structure. NEP89 quenched the two films, and PET-MAD relaxed them, and then, with every mass set to 25 u, melted the middle of the stack at 5000 K, held it at 3200 K for 4.5 ps, cooled it to 1400 K in 9 ps and then to 100 K, and relaxed it. r²SCAN at 500 eV (PAW, Γ point, dipole correction) then relaxed it for up to 12 steps, towards 0.12 eV/Å. Atoms tagged 0 stayed where the potentials put them, and those tagged 2 moved as one body. The undoped stacks' and crystalline oxides' values were calculated beforehand in the DFT code, with the same PAW files. A threshold shift is the vacuum step of a blank, which is the same stack with a layer of HfO₂, less this stack's. The blank's layer has as many cations as this one. What HSE06 adds to the blank is taken from a blank with eight. No cell was tested for whether bonds still join the silica to the hafnia.", "check_against_measurements": "At this dose the method failed its check. With La, Al and Y, mean shifts from the blank were 0.165 V off, where predicting no shift gives 0.166, though the three came out in the measured order. From the stack with no layer, which wasn't the check's zero, they were 0.05 V off. The measured values were interpolated or scaled from other doses, and the other elements and quantities are unchecked at this one. Measured with Sc alone, in other stacks: −0.05 V for a whole film of its oxide, with fixed charge taken out (Adachi et al., ECS Transactions 11(4), 157, 2007).", "limits": "There is no silicon channel, gate metal or fixed charge, and the layer was put at the interface by hand. The potentials have no explicit long-range electrostatics. PET-MAD's energies favour large dipoles more than r²SCAN's do, so it probably exaggerates differences between layers. The slab's free faces can set its gap. The melt's height is fixed by an assumed volume for each oxide, which the added thickness mostly repeats.", "note": "This is one small glass. Its step scatters from glass to glass by 0.6 to 1.2 V, depending on the layer, so only the mean of many is a prediction. A state's shares are as the DFT code divides it among the atoms, and another division would give other shares.", "zero_of_the_shifts": "The blank only adds HfO₂ to HfO₂, which should shift nothing, yet its vacuum step lies 0.21 ± 0.05 V from that of the stack with no layer, for an unknown cause. So the zero of these shifts is unsure by about that much, and those from the blank were mostly more negative than the measured ones. This layer's mean shift is negative from the blank and positive from the stack with no layer, so the calculation doesn't show which way it moves a threshold.", "threshold_shift_of_all_cells_V": {"mean": -0.007, "standard_error": 0.067, "cells": 128, "mean_from_the_stack_with_no_layer": 0.206}, "r2SCAN": {"vacuum_step_hafnia_less_silica_eV": -1.813, "slab_gap_eV": 4.352, "highest_filled_state_shares": {"O": 0.94, "Si": 0.02, "Hf": 0.04, "Sc": 0.0}, "lowest_empty_state_shares": {"O": 0.39, "Si": 0.0, "Hf": 0.59, "Sc": 0.02}, "threshold_shift_V": -0.142, "largest_force_left_eV_per_angstrom": 0.086, "dopants": {"Sc": {"effective_coordination_number": 4.27, "oxygen_bond_angstrom": 2.029, "share_of_its_oxygens_on_Si": 0.33, "share_of_its_oxygens_on_Hf": 0.67}}, "Si_O_Si_bridges": 42, "oxygens_on_one_Si": 12, "O_O_bonds": 0}, "structure_from_the_learned_potentials": {"cell_angstrom": [10.5, 10.5, 28.0], "elements": "O O O O O Si O Si O O O O Si O Si O Si O Si O O O O Si O Si Si Si O Si O O O Si O Si Si O Si Si O O Si O O Si O Si O O O O O O O Si Si O O O O Si O O O O O O Si O O Si O O O O Hf O Hf Hf Hf Hf O O O O O O O Hf O O O O O O Hf O Hf Hf O O O O O O Hf O O O O Hf O Hf O O O Hf O Hf O O O O Hf O O O O O Hf Hf Hf O O Hf Hf O O Hf O Hf Hf Hf Sc O Sc O O Sc O Sc O O", "tags": "1110100010101001100111111110100100011111110100100011001110100000010000101121112222212122212111212212111121221121212122222211221222121111121121121111111111", "positions_angstrom": [[4.133, 1.832, 10.37], [2.67, 7.633, 10.04], [5.898, 6.274, 12.144], [7.817, 4.798, 8.23], [0.049, 4.067, 12.476], [1.522, 1.25, 6.48], [5.402, 3.393, 7.974], [4.64, 0.647, 6.611], [4.401, 7.971, 13.442], [2.52, 8.545, 5.66], [4.019, 4.38, 10.061], [1.077, 5.396, 6.96], [4.525, 0.439, 9.717], [9.558, 6.74, 8.192], [8.636, 4.002, 7.074], [9.576, 0.955, 9.618], [2.142, 7.116, 11.447], [3.071, 0.876, 6.366], [10.462, 2.067, 8.833], [1.945, 8.376, 12.596], [5.503, 8.51, 18.807], [7.532, 6.723, 10.009], [3.376, 10.283, 13.968], [9.142, 4.686, 11.775], [0.094, 1.454, 12.004], [7.761, 5.327, 15.235], [3.003, 8.732, 13.83], [1.106, 8.886, 6.377], [8.033, 3.587, 11.988], [4.436, 5.568, 5.978], [0.708, 10.421, 5.917], [0.662, 2.975, 9.995], [4.964, 9.688, 5.977], [10.241, 6.297, 6.772], [1.336, 2.779, 5.874], [6.727, 10.081, 11.889], [4.521, 6.383, 13.03], [8.012, 0.584, 11.663], [3.884, 3.187, 11.193], [9.59, 0.416, 11.179], [3.227, 6.102, 12.072], [9.452, 4.964, 10.224], [2.011, 4.146, 6.506], [10.015, 9.396, 11.414], [1.316, 8.785, 8.004], [4.153, 4.334, 8.458], [2.404, 3.082, 11.903], [5.995, 3.208, 6.449], [0.04, 7.7, 5.994], [4.352, 5.691, 7.599], [9.147, 4.488, 15.381], [9.219, 5.512, 18.837], [7.597, 3.036, 6.344], [9.241, 5.176, 6.105], [3.117, 10.125, 9.664], [0.844, 2.842, 11.588], [7.234, 6.957, 11.585], [9.753, 3.099, 7.815], [7.263, 8.528, 11.976], [5.626, 4.54, 5.584], [3.855, 8.33, 7.899], [4.02, 8.399, 6.269], [4.667, 7.1, 5.533], [5.421, 1.825, 5.845], [1.115, 1.322, 8.025], [5.669, 10.209, 10.641], [2.792, 3.655, 7.86], [5.012, 0.698, 8.195], [2.661, 8.774, 8.921], [3.067, 4.83, 5.464], [5.011, 3.296, 12.315], [8.626, 5.834, 9.16], [9.737, 9.046, 14.253], [0.097, 8.307, 17.159], [2.217, 2.209, 22.534], [0.653, 0.656, 16.853], [0.715, 9.911, 18.358], [5.689, 5.693, 18.847], [7.467, 8.606, 22.107], [2.215, 6.02, 21.012], [0.466, 8.607, 22.11], [0.467, 3.356, 22.109], [7.467, 7.133, 20.719], [7.781, 2.775, 17.79], [0.466, 9.858, 20.525], [8.015, 6.922, 15.063], [0.467, 1.885, 20.72], [5.718, 7.461, 22.533], [0.467, 4.608, 20.527], [0.521, 4.663, 14.821], [9.214, 9.9, 22.481], [6.73, 5.326, 16.562], [5.596, 2.134, 14.875], [7.697, 7.96, 17.599], [9.215, 2.209, 22.533], [3.912, 6.436, 17.032], [3.967, 8.606, 22.11], [7.465, 1.884, 20.719], [8.976, 8.52, 15.945], [5.716, 6.02, 21.011], [4.377, 5.481, 14.323], [0.454, 6.427, 14.04], [5.769, 0.585, 18.828], [9.219, 0.279, 18.838], [2.216, 7.46, 22.536], [4.166, 3.522, 17.017], [5.715, 0.771, 21.009], [9.216, 7.459, 22.535], [2.459, 8.739, 18.17], [6.886, 4.391, 14.246], [3.964, 4.606, 20.528], [0.497, 4.638, 18.412], [7.466, 9.857, 20.523], [3.782, 4.835, 18.41], [3.964, 9.856, 20.526], [0.976, 5.547, 16.602], [2.214, 9.901, 22.484], [2.216, 0.771, 21.01], [0.467, 7.134, 20.72], [9.216, 0.771, 21.008], [5.716, 2.21, 22.534], [5.716, 4.652, 22.486], [0.067, 3.029, 17.385], [2.413, 8.162, 15.207], [7.466, 3.356, 22.11], [3.966, 1.884, 20.72], [0.637, 6.668, 11.333], [3.966, 7.132, 20.723], [7.464, 4.607, 20.526], [2.213, 4.651, 22.486], [4.948, 0.256, 15.046], [9.216, 6.02, 21.011], [5.785, 7.275, 17.303], [6.143, 0.178, 13.273], [8.62, 6.257, 12.313], [7.279, 9.792, 18.411], [2.137, 2.192, 16.96], [9.216, 4.649, 22.483], [2.31, 0.649, 18.894], [2.013, 7.272, 16.877], [5.717, 9.902, 22.483], [4.081, 10.042, 18.275], [10.224, 7.844, 12.755], [3.966, 3.355, 22.111], [9.166, 1.605, 17.175], [1.824, 3.174, 15.266], [6.648, 2.654, 13.075], [5.308, 9.22, 16.427], [3.678, 0.778, 16.641], [5.148, 4.036, 15.378], [8.136, 10.302, 16.548], [7.501, 4.537, 18.424], [2.102, 6.006, 18.863], [2.231, 3.46, 18.574]]}, "structure_after_r2SCAN": {"cell_angstrom": [10.5, 10.5, 28.0], "elements": "O O O O O Si O Si O O O O Si O Si O Si O Si O O O O Si O Si Si Si O Si O O O Si O Si Si O Si Si O O Si O O Si O Si O O O O O O O Si Si O O O O Si O O O O O O Si O O Si O O O O Hf O Hf Hf Hf Hf O O O O O O O Hf O O O O O O Hf O Hf Hf O O O O O O Hf O O O O Hf O Hf O O O Hf O Hf O O O O Hf O O O O O Hf Hf Hf O O Hf Hf O O Hf O Hf Hf Hf Sc O Sc O O Sc O Sc O O", "tags": "1110100010101001100111111110100100011111110100100011001110100000010000101121112222212122212111212212111121221121212122222211221222121111121121121111111111", "positions_angstrom": [[4.149, 1.846, 10.394], [2.636, 7.622, 10.018], [5.825, 6.388, 12.069], [7.817, 4.798, 8.23], [0.053, 4.138, 12.471], [1.522, 1.25, 6.48], [5.402, 3.393, 7.974], [4.64, 0.647, 6.611], [4.338, 8.153, 13.29], [2.52, 8.545, 5.66], [3.998, 4.399, 10.056], [1.077, 5.396, 6.96], [4.519, 0.455, 9.716], [9.558, 6.74, 8.192], [8.636, 4.002, 7.074], [9.533, 1.0, 9.608], [2.058, 7.178, 11.43], [3.071, 0.876, 6.366], [10.462, 2.067, 8.833], [1.878, 8.499, 12.503], [5.472, 8.826, 18.695], [7.534, 6.75, 9.991], [3.311, 10.476, 13.821], [9.139, 4.747, 11.785], [0.05, 1.516, 12.008], [7.709, 5.561, 15.151], [2.947, 8.919, 13.695], [1.106, 8.886, 6.377], [8.053, 3.631, 12.014], [4.436, 5.568, 5.978], [0.708, 10.421, 5.917], [0.658, 2.989, 9.991], [4.964, 9.688, 5.977], [10.241, 6.297, 6.772], [1.336, 2.779, 5.874], [6.715, 10.137, 11.878], [4.462, 6.543, 12.97], [7.994, 0.64, 11.664], [3.864, 3.214, 11.19], [9.558, 0.486, 11.166], [3.138, 6.177, 12.091], [9.442, 4.976, 10.23], [2.011, 4.146, 6.506], [9.994, 9.465, 11.339], [1.316, 8.785, 8.004], [4.153, 4.334, 8.458], [2.388, 3.094, 11.899], [5.995, 3.208, 6.449], [0.04, 7.7, 5.994], [4.352, 5.691, 7.599], [9.096, 4.73, 15.33], [9.196, 5.833, 18.747], [7.597, 3.036, 6.344], [9.241, 5.176, 6.105], [3.122, 10.124, 9.669], [0.824, 2.889, 11.588], [7.202, 7.012, 11.553], [9.753, 3.099, 7.815], [7.289, 8.584, 11.968], [5.626, 4.54, 5.584], [3.855, 8.33, 7.899], [4.02, 8.399, 6.269], [4.667, 7.1, 5.533], [5.421, 1.825, 5.845], [1.115, 1.322, 8.025], [5.674, 10.222, 10.622], [2.792, 3.655, 7.86], [5.012, 0.698, 8.195], [2.661, 8.774, 8.921], [3.067, 4.83, 5.464], [4.971, 3.399, 12.321], [8.626, 5.834, 9.16], [9.734, 9.236, 14.177], [0.061, 8.617, 17.076], [2.189, 2.543, 22.447], [0.628, 0.956, 16.774], [0.683, 10.218, 18.268], [5.667, 6.028, 18.767], [7.439, 8.941, 22.02], [2.188, 6.354, 20.924], [0.439, 8.942, 22.022], [0.439, 3.69, 22.022], [7.439, 7.468, 20.632], [7.802, 3.082, 17.767], [0.438, 10.192, 20.437], [7.979, 7.159, 14.969], [0.44, 2.219, 20.632], [5.69, 7.796, 22.446], [0.439, 4.942, 20.439], [0.493, 4.863, 14.809], [9.187, 10.235, 22.393], [6.684, 5.59, 16.479], [5.605, 2.297, 14.838], [7.658, 8.258, 17.511], [9.188, 2.543, 22.446], [3.872, 6.733, 16.963], [3.94, 8.94, 22.023], [7.438, 2.218, 20.632], [8.94, 8.784, 15.87], [5.688, 6.354, 20.924], [4.386, 5.731, 14.325], [0.428, 6.583, 13.978], [5.743, 0.888, 18.729], [9.196, 0.602, 18.754], [2.188, 7.794, 22.448], [4.199, 3.796, 17.004], [5.688, 1.105, 20.921], [9.189, 7.794, 22.447], [2.426, 9.056, 18.074], [6.849, 4.574, 14.197], [3.937, 4.94, 20.441], [0.469, 4.944, 18.323], [7.438, 10.191, 20.436], [3.763, 5.148, 18.331], [3.937, 10.19, 20.438], [0.943, 5.85, 16.531], [2.186, 10.236, 22.396], [2.188, 1.105, 20.922], [0.439, 7.468, 20.633], [9.189, 1.106, 20.921], [5.688, 2.545, 22.446], [5.688, 4.986, 22.398], [0.071, 3.35, 17.237], [2.385, 8.388, 15.102], [7.438, 3.69, 22.022], [3.939, 2.218, 20.633], [0.546, 6.754, 11.314], [3.938, 7.467, 20.636], [7.436, 4.941, 20.439], [2.186, 4.985, 22.399], [4.859, 0.454, 14.945], [9.189, 6.355, 20.923], [5.748, 7.562, 17.2], [6.107, 0.243, 13.248], [8.562, 6.295, 12.308], [7.256, 10.095, 18.33], [2.123, 2.479, 16.91], [9.188, 4.984, 22.395], [2.28, 0.972, 18.804], [1.982, 7.571, 16.805], [5.689, 10.236, 22.395], [4.045, 10.342, 18.196], [10.125, 7.963, 12.704], [3.939, 3.69, 22.023], [9.146, 1.919, 17.078], [1.902, 3.464, 15.207], [6.623, 2.775, 13.062], [5.263, 9.457, 16.295], [3.625, 1.032, 16.543], [5.113, 4.214, 15.305], [8.135, 10.59, 16.464], [7.477, 4.863, 18.344], [2.06, 6.322, 18.78], [2.201, 3.782, 18.494]]}, "run_times": ["melt and quench of 2 cells with the learned potential PET-MAD, 64 runs (154 atoms): 1,883 to 4,346 s each on 4 vCPUs (AMD EPYC, Intel Xeon).", "r²SCAN relaxation, 128 runs (154 atoms): 101 to 874 s each on 16 vCPUs (AMD EPYC, Intel Xeon).", "HSE06 single point, 4 runs (154 atoms): 328 to 434 s each on 16 vCPUs (AMD EPYC)."]}